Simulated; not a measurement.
{"property": "XPS core-level shifts at a defect", "host": "silicon", "formula": "Si", "space_group": "Fd-3m", "defect": "an interstitial B", "symbol": "B_i(+1)", "charge": 1, "series": ["Core-level shifts of B in silicon", "Core-level shifts of the host's atoms around an interstitial guest in silicon"], "method": "Every value is calculated by DFT, and not measured, in the plane-wave PAW program VASP 6.6.1. The cell has 216 sites, on a lattice from r²SCAN in our DFT code, with one mean-value k-point, a cutoff of 320 eV and the PAW files B_GW and Si_GW. The start is the lowest state of this charge in an earlier search of many sites, shapes and spins, in r²SCAN and HSE06. Its relaxation is in the meta-GGA r²SCAN, as a closed shell. That state's bonds, charges and core levels are used to choose at most three atoms, within 5.5 Å of the defect. On that structure, r²SCAN, the screened hybrid HSE06 and the GGA PBEsol give each one's binding energy as the difference of two total energies (ΔSCF), without and with a whole core hole. Its electron leaves the cell, the valence electrons relax, and the atoms and the other core electrons are held. The hole has no spin, and there is no spin–orbit coupling. Such an energy holds a constant of the PAW file, so only its shift is given, from a reference in the same supercell. Our own code aligns each cell with the perfect one by its far atoms' core levels, and takes out the potential of a charged defect's images, as Kumagai and Oba's point charges (Phys. Rev. B 89, 195205) in the crystal's calculated static permittivity. The warm-ups start from neutral atoms' density, which in a charged cell draws a harmless warning from VASP's mixer (BRMIX).", "definitions": "A positive shift is to a higher binding energy. It's that between two peaks of one sample, with one Fermi level, in the limit of few defects. A defect that moves the Fermi level also moves all the peaks together, which isn't counted. A charged defect's own potential is counted, with no screening by free carriers or by a nearby defect of the other sign. The initial-state part is from the Kohn–Sham core level in the ground state, and the screening part is the rest, which is negative where the electrons screen the hole better than at the reference. The final state is the one that an SCF with a closed shell reached, and there are no satellites, widths or intensities. Few atoms lie beside a dilute defect, so a shift doesn't show that its peak could be seen. A small v is a vacancy.", "lab_check": "This method missed its lab check, whose mark was a mean miss of 25%. On 36 shifts of a host's atom with one or two known bonds changed, r²SCAN's mean miss was 0.63 eV, or 56% of the measured shifts' mean size (59% in HSE06 and 52% in PBEsol). Of the 34 that were measured at 0.3 eV or more, it gave 33 the right sign and 1 almost no shift, but it gave the smaller shift of Si–H in silicon the wrong sign. All are lines of O, C, Si, Ge or As, so no metal's line was checked, and none was measured at a lone defect in a bulk crystal. They are of the same bond at a surface, at an interface or in a film, where its strain, screening and charge differ. Our shift was too large in 13 of the 14 where our defect was charged (mostly O–H), and too small in 15 of the 22 where it was neutral. On 6 shifts between two forms of a guest, mostly in heavily doped or implanted samples, r²SCAN's mean miss was 2.55 eV (89%), with every sign right. Most of that miss is from two shifts in SiO₂ between forms of opposite charge, which it made about 2.5 times too large.", "known_error": "In our tests in r²SCAN, a cell about twice as large moved 35 shifts at 16 charged defects by a mean 0.02 eV (1.5% of their mean size) and at most 0.08, and 12 shifts at 6 neutral ones by a mean 0.04 eV (6%) and at most 0.15, at a deep defect in silicon. A cutoff of 600 eV with harder PAW files for the light elements moved 20 shifts by a mean 0.01 eV (0.7%). Like atoms' core levels in the perfect cells differ by up to 0.04 eV, and mostly by under 0.01, so a shift of under 0.1 eV means little. Searching 47 defects again, with three times the random moves, found a state that was over 0.1 eV lower at 5 of their 154 stable charges (3%), all in oxides.", "notes": ["With one k-point, atoms that should be alike beside a deep defect in silicon can differ in their places and shifts, and the most shifted of them is the one given. ", "In our test on one pair of gas molecules, the frozen core of this PAW file for B made the B 1s shift 7% larger than all-electron ΔSCF's in PySCF.", "In our tests on a few gas molecules, the frozen core of this PAW file for Si made Si 2p shifts about 10% larger than all-electron ΔSCF's in PySCF with bonds to F or Cl, and about 20% with bonds to O."], "lines": [{"line": "B 1s", "atom": "B2", "which": "the defect's own B", "neighbours_in_r²SCAN": "5 Si at 2.02 to 2.25 Å", "against": "the line of B_Si(-1) in the same crystal", "shift_eV": {"r²SCAN": 1.74, "HSE06": 1.77, "PBEsol": 1.61}, "agreement_between_methods": "The three methods agree on the sign. They span 0.16 eV, or 9% of their mean size.", "parts_in_r²SCAN_eV": {"initial_state": 1.88, "screening": -0.14}, "alignment_and_images_included_in_r²SCAN_eV": 0.47, "reference_sites_in_r²SCAN": [{"neighbours": "4 Si at 2.08 Å"}]}, {"line": "Si 2p", "atom": "Si1", "which": "part of the defect itself, on no site of Si's own or sharing one", "neighbours_in_r²SCAN": "1 B at 2.02 Å and 6 Si at 2.51 to 2.52 Å", "against": "the line of Si in the perfect crystal", "shift_eV": {"r²SCAN": 1.43, "HSE06": 1.54, "PBEsol": 1.28}, "agreement_between_methods": "The three methods agree on the sign. They span 0.26 eV, or 18% of their mean size.", "parts_in_r²SCAN_eV": {"initial_state": 1.4, "screening": 0.03}, "alignment_and_images_included_in_r²SCAN_eV": 0.23, "reference_sites_in_r²SCAN": [{"neighbours": "4 Si at 2.36 Å"}]}], "structure_in_r²SCAN": {"shape": "One Si lies between the sites, with 1 B at 2.02 Å and 9 Si at 2.51 to 2.99 Å. One B lies on a 4-fold site of Si, with 5 Si at 2.02 to 2.25 Å. Those two atoms are 2.02 Å apart.", "largest_force_eV_per_Å": 0.03, "triplet_above_the_closed_shell_at_this_structure_and_k_point_eV": 1.0, "nearest_and_most_shifted_atoms": {"columns": "atom, x, y and z (Å from the defect's middle), and initial-state shift (eV; B 1s and Si 2p) from its own site in the perfect crystal, or for one of the defect's own atoms from its reference", "rows": ["Si1 -0.583 0.581 0.583 +1.40", "B2 0.583 -0.581 -0.583 +1.88", "Si3 1.791 -1.793 -1.791 +0.53", "Si4 -0.693 -1.924 0.694 +0.91", "Si5 -0.700 0.699 -1.924 +0.91", "Si6 1.924 0.699 0.700 +0.91", "Si7 -2.164 2.163 -0.583 +0.69", "Si8 0.583 2.163 2.165 +0.69", "Si9 -2.165 -0.584 2.166 +0.71", "Si10 -0.810 3.555 0.810 +0.46", "Si11 -3.557 0.810 0.811 +0.46", "Si12 -0.810 0.810 3.557 +0.46", "Si13 3.230 -3.228 -0.549 +0.23", "Si14 0.549 -3.228 -3.229 +0.23", "Si15 3.230 -0.548 -3.229 +0.23", "Si16 -2.165 -3.268 -0.581 +0.35"]}, "references": {"B_Si(-1)": "One B lies on a 4-fold site of Si, with 4 Si at 2.08 Å."}, "primitive_cell_Å": ["0.0000 2.7221 -2.7221", "-2.7221 -2.7221 0.0000", "0.0000 2.7221 2.7221"], "supercell_matrix": [[-3, -6, -3], [-3, 0, 3], [-3, 0, -3]], "nearest_image_Å": 16.3}, "run_times": ["r²SCAN relaxation in VASP, with core levels and a triplet's single point, 2 runs (216 to 217 atoms): 743 to 920 s each on 16 vCPUs (AMD EPYC).", "r²SCAN relaxation of the perfect cell in VASP, with core levels and Bader charges (216 atoms): 466 s on 16 vCPUs (AMD EPYC).", "r²SCAN single point in VASP, and its Bader charges in critic2 (216 atoms): 447 s on 16 vCPUs (Intel Xeon).", "r²SCAN single points without a core hole and with each, in VASP, from a semilocal warm-up, 3 runs (216 to 217 atoms): 488 to 1,039 s each on 16 vCPUs (AMD EPYC, Intel Xeon).", "HSE06 single point without a core hole, in VASP, from a semilocal warm-up, 3 runs (216 to 217 atoms): 886 to 1,251 s each on 16 vCPUs (AMD EPYC).", "HSE06 single point with a core hole, in VASP, from a semilocal warm-up, 4 runs (216 to 217 atoms): 773 to 1,416 s each on 16 vCPUs (AMD EPYC, Intel Xeon).", "PBEsol single points without a core hole and with each, in VASP, from a semilocal warm-up, 3 runs (216 to 217 atoms): 297 to 482 s each on 16 vCPUs (AMD EPYC).", "PBEsol single point without a core hole, in VASP, from a semilocal warm-up (216 atoms): 156 s on 16 vCPUs (AMD EPYC)."]}